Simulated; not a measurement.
{"material": "amorphous Al₀.₉Mg₀.₁O₁.₄₅ on InP", "family": "amorphous insulators on silicon, germanium and other cubic channels", "design": {"channel": "InP", "host": "Al", "guest": "Mg", "share": 0.1, "nitrogen": 0}, "what": "one periodic stack of amorphous Al₀.₉Mg₀.₁O₁.₄₅ and InP(001), with two interfaces", "formula": "Al64In48Mg7O115P40", "method": "A stack is periodic, with two abrupt interfaces on InP(001), and has no native oxide, interlayer, hydrogen or fixed charge. Both of the channel's faces end in In. The insulator has just enough extra anions to take the electrons of the faces' cut bonds. The insulator was melted and quenched between the faces by the learned potential PET-MAD, with every mass set to 25 u, under restraints that keep the channel whole, its back bonds free of anions, the anions apart and the film unpolarised. Then r²SCAN relaxed it for up to about eight steps at one k-point, with the channel's inner planes held, and lined up the two sides by the potentials at their atoms. The insulator's edges are medians over 6 cells of the glass alone, which PET-MAD quenched and r²SCAN relaxed. They are from PBE0 with 1/ε∞ of exact exchange, in one snapshot of PET-MAD's zero-point and 300 K vibrations. The channel's edges are HSE06's at r²SCAN's lattice, with the valence edge raised as spin–orbit coupling raises r²SCAN's. The code is our DFT code, but for the channel's lattice and spin–orbit shift and the glass's ε∞, which are VASP's.", "check_against_measurements": {"summary": "This method failed its check, against internal photoemission from one group on 12 channels and photoemission from seven groups on silicon. Between channels, a change in the insulator's conduction edge over the channel's valence edge was 0.68 eV off (root mean square), where 0.5 was allowed and predicting no change gives 0.70. A change of insulator was 0.69 eV off for electrons, against 0.64, and 0.87 for holes, against 0.92. Without silica, both were about twice as far off as predicting no change. Against internal photoemission, the conduction edges of insulators other than silica lay 0.5 eV too low on silicon, on average, and 0.5 eV too high on germanium. Barriers for holes were 0.7 eV too high on average, and Al₂O₃'s and HfO₂'s on silicon 0.9 to 2.3 eV too high. Nine of the alloy channels weren't compared, SiGe among them. The channel's gap, which the barrier for electrons subtracts, is unchecked, as are the density, the permittivity and the bonds.", "properties": {}}, "caveats": ["The potential feels no long-range field, and it sets where the ions near the interface end up, and so the interface's dipole. Melting eight pairs again in r²SCAN moved their mean barriers by up to 0.7 eV, and the standard errors leave that out.", "A stack has a gap if r²SCAN gives it over 0.3 eV at its one k-point. The others are averaged in, and the mean is unsound if they are the majority.", "By our own rule, a cell is partly crystallised if its cations' strongest Bragg peak is over half a perfect crystal's. Glassy ones have 0.15 to 0.4 of it, and some lie between.", "The hybrid's gaps of these glasses can miss those of real films by about 2 eV either way. Silica's is 9.9 eV against a measured 8.9 (Afanas'ev and Stesmans, 2000)."], "against_photoemission": "This very pair wasn't compared. In the check's Al₂O₃ on InP, the insulator's conduction edge over the channel's valence edge is within 0.1 eV of one group's measured value, and the barrier for holes is 1.08 eV above what follows from that group's gap of the insulator. This design may miss by another amount.", "this_stack": {"electron_barrier_ev": 2.972, "hole_barrier_ev": 2.783, "r2scan_gap_at_one_k_point_ev": 1.628}, "mean_of_all_stacks": {"electron_barrier_ev": 2.749, "hole_barrier_ev": 3.005, "percent_with_a_gap": 90.0}, "partly_crystallised": false, "strongest_bragg_peak_of_the_cations": 0.13, "mean_atom_of_the_channel_faces": {"bonds_to_insulator_anions": 2.25, "bonds_to_insulator_cations": 0.5, "bonds_along_the_face": 0.0, "share_with_under_four_bonds": 0.0}, "largest_force_left_ev_angstrom": 0.036, "quench_ps": 14.1, "structure_from_learned_potential": {"lattice_angstrom": [[11.81, 0.0, 0.0], [0.0, 11.81, 0.0], [0.0, 0.0, 32.696]], "sites_fractional": [["In", 0.0093, 0.0049, 0.4681], ["In", 0.2342, 0.2599, 0.4507], ["In", 0.9831, 0.5003, 0.4411], ["In", 0.23, 0.7315, 0.4481], ["In", 0.5081, 0.0077, 0.4528], ["In", 0.7722, 0.2638, 0.4348], ["In", 0.5243, 0.5174, 0.4518], ["In", 0.7511, 0.7861, 0.4654], ["P", 0.1219, 0.3764, 0.4006], ["P", 0.3783, 0.1369, 0.4112], ["P", 0.1203, 0.8843, 0.4125], ["P", 0.3827, 0.6269, 0.4082], ["P", 0.6266, 0.3863, 0.402], ["P", 0.8919, 0.1126, 0.4049], ["P", 0.6265, 0.8768, 0.408], ["P", 0.8621, 0.6482, 0.4095], ["In", 0.9992, 0.2465, 0.3594], ["In", 0.2515, 0.0039, 0.3642], ["In", 0.0004, 0.7554, 0.363], ["In", 0.2544, 0.503, 0.3614], ["In", 0.5009, 0.2531, 0.3609], ["In", 0.7535, 0.0006, 0.3618], ["In", 0.5031, 0.7525, 0.3616], ["In", 0.7569, 0.5122, 0.3605], ["P", 0.125, 0.125, 0.316], ["P", 0.375, 0.375, 0.316], ["P", 0.125, 0.625, 0.316], ["P", 0.375, 0.875, 0.316], ["P", 0.625, 0.125, 0.316], ["P", 0.875, 0.375, 0.316], ["P", 0.625, 0.625, 0.316], ["P", 0.875, 0.875, 0.316], ["In", 0.0, 0.0, 0.2709], ["In", 0.25, 0.25, 0.2709], ["In", 0.0, 0.5, 0.2709], ["In", 0.25, 0.75, 0.2709], ["In", 0.5, 0.0, 0.2709], ["In", 0.75, 0.25, 0.2709], ["In", 0.5, 0.5, 0.2709], ["In", 0.75, 0.75, 0.2709], ["P", 0.125, 0.375, 0.2257], ["P", 0.375, 0.125, 0.2257], ["P", 0.125, 0.875, 0.2257], ["P", 0.375, 0.625, 0.2257], ["P", 0.625, 0.375, 0.2257], ["P", 0.875, 0.125, 0.2257], ["P", 0.625, 0.875, 0.2257], ["P", 0.875, 0.625, 0.2257], ["In", 0.0, 0.25, 0.1806], ["In", 0.25, 0.0, 0.1806], ["In", 0.0, 0.75, 0.1806], ["In", 0.25, 0.5, 0.1806], ["In", 0.5, 0.25, 0.1806], ["In", 0.75, 0.0, 0.1806], ["In", 0.5, 0.75, 0.1806], ["In", 0.75, 0.5, 0.1806], ["P", 0.125, 0.125, 0.1355], ["P", 0.375, 0.375, 0.1355], ["P", 0.125, 0.625, 0.1355], ["P", 0.375, 0.875, 0.1355], ["P", 0.625, 0.125, 0.1355], ["P", 0.875, 0.375, 0.1355], ["P", 0.625, 0.625, 0.1355], ["P", 0.875, 0.875, 0.1355], ["In", 0.0015, 0.0017, 0.0915], ["In", 0.253, 0.2521, 0.0902], ["In", 0.994, 0.5034, 0.0909], ["In", 0.2534, 0.7507, 0.0908], ["In", 0.5088, 0.9931, 0.0879], ["In", 0.7599, 0.2425, 0.0894], ["In", 0.5091, 0.4891, 0.0911], ["In", 0.7445, 0.7548, 0.09], ["P", 0.1186, 0.377, 0.0475], ["P", 0.4031, 0.1419, 0.046], ["P", 0.1376, 0.8896, 0.0474], ["P", 0.3844, 0.6209, 0.0495], ["P", 0.6434, 0.3765, 0.0453], ["P", 0.8877, 0.1197, 0.0418], ["P", 0.6318, 0.8675, 0.0365], ["P", 0.8718, 0.6344, 0.0453], ["In", 0.0134, 0.25, 0.9972], ["In", 0.2536, 0.0358, 0.009], ["In", 0.0074, 0.7637, 0.0073], ["In", 0.2388, 0.5191, 0.0103], ["In", 0.556, 0.2319, 0.9974], ["In", 0.7814, 0.9824, 0.9932], ["In", 0.4967, 0.7282, 0.9959], ["In", 0.7377, 0.5284, 0.9988], ["O", 0.9174, 0.8648, 0.9674], ["Al", 0.3422, 0.9094, 0.9334], ["Al", 0.5323, 0.6141, 0.7663], ["O", 0.8846, 0.9032, 0.5878], ["O", 0.0262, 0.3431, 0.6916], ["O", 0.813, 0.4462, 0.7297], ["O", 0.2708, 0.9504, 0.5728], ["Al", 0.3629, 0.4436, 0.536], ["O", 0.1764, 0.0124, 0.8243], ["Al", 0.1536, 0.493, 0.501], ["Al", 0.7443, 0.0588, 0.5019], ["O", 0.1889, 0.5712, 0.7828], ["O", 0.1708, 0.9756, 0.7223], ["O", 0.4098, 0.1039, 0.8584], ["O", 0.5456, 0.8703, 0.6589], ["Al", 0.6347, 0.7994, 0.8286], ["Al", 0.1268, 0.2293, 0.6941], ["Al", 0.8262, 0.853, 0.7181], ["O", 0.4899, 0.4041, 0.5005], ["O", 0.2267, 0.8942, 0.8959], ["O", 0.4193, 0.1764, 0.6191], ["O", 0.7271, 0.5161, 0.6556], ["O", 0.5751, 0.2712, 0.56], ["O", 0.3389, 0.7498, 0.6724], ["O", 0.7837, 0.1179, 0.813], ["O", 0.3118, 0.105, 0.7774], ["O", 0.3497, 0.3587, 0.7893], ["O", 0.1975, 0.5248, 0.6571], ["Al", 0.6992, 0.3818, 0.7604], ["O", 0.9032, 0.2458, 0.7517], ["O", 0.961, 0.8758, 0.693], ["O", 0.6854, 0.8593, 0.7147], ["Al", 0.2298, 0.6676, 0.6512], ["Al", 0.379, 0.1561, 0.6713], ["O", 0.9337, 0.5176, 0.6498], ["Al", 0.1892, 0.6914, 0.5549], ["O", 0.3424, 0.3564, 0.5812], ["Al", 0.6114, 0.9273, 0.616], ["Al", 0.8478, 0.0493, 0.5897], ["O", 0.4585, 0.542, 0.5646], ["O", 0.9694, 0.2565, 0.8414], ["O", 0.2461, 0.4902, 0.8574], ["O", 0.8466, 0.9675, 0.754], ["O", 0.2426, 0.2379, 0.6602], ["Al", 0.5755, 0.188, 0.7348], ["O", 0.7751, 0.3577, 0.8125], ["O", 0.9803, 0.9251, 0.8733], ["Al", 0.5808, 0.9591, 0.7093], ["O", 0.929, 0.1684, 0.6108], ["Al", 0.9457, 0.6197, 0.8757], ["O", 0.1645, 0.1754, 0.9797], ["O", 0.9024, 0.4723, 0.8768], ["Al", 0.9192, 0.1771, 0.8006], ["O", 0.7671, 0.8406, 0.8089], ["Mg", 0.9867, 0.7958, 0.6225], ["Al", 0.2096, 0.6317, 0.8682], ["O", 0.6232, 0.0509, 0.7545], ["O", 0.6597, 0.8433, 0.5741], ["Al", 0.898, 0.3858, 0.5181], ["Al", 0.3231, 0.0404, 0.8233], ["Al", 0.4884, 0.7307, 0.6737], ["Mg", 0.9, 0.2268, 0.6653], ["O", 0.205, 0.7491, 0.8335], ["O", 0.4997, 0.9845, 0.5849], ["O", 0.2782, 0.6911, 0.5987], ["O", 0.7878, 0.9876, 0.9247], ["O", 0.4215, 0.2173, 0.7194], ["O", 0.3153, 0.0474, 0.9485], ["Al", 0.1986, 0.7244, 0.7802], ["O", 0.0127, 0.0823, 0.7763], ["O", 0.3691, 0.8307, 0.9763], ["Al", 0.3236, 0.8225, 0.8614], ["O", 0.7182, 0.0315, 0.6216], ["Mg", 0.3187, 0.4223, 0.9068], ["O", 0.9696, 0.6467, 0.8235], ["O", 0.4774, 0.4958, 0.8968], ["O", 0.0256, 0.1167, 0.6911], ["O", 0.8391, 0.9537, 0.4781], ["Mg", 0.5121, 0.3821, 0.8097], ["Al", 0.0876, 0.5581, 0.9468], ["O", 0.1438, 0.585, 0.4591], ["Mg", 0.3091, 0.8943, 0.7009], ["Al", 0.8725, 0.4149, 0.9274], ["O", 0.0073, 0.488, 0.5086], ["Al", 0.1156, 0.9324, 0.5764], ["O", 0.5651, 0.0969, 0.907], ["O", 0.2369, 0.7753, 0.5116], ["O", 0.8816, 0.4172, 0.5765], ["O", 0.5434, 0.3997, 0.6304], ["O", 0.5224, 0.3156, 0.9425], ["Al", 0.4199, 0.6764, 0.5843], ["Al", 0.4305, 0.843, 0.7722], ["O", 0.1093, 0.1112, 0.9005], ["Al", 0.2252, 0.2838, 0.6058], ["O", 0.2127, 0.4742, 0.9488], ["O", 0.0885, 0.9501, 0.6286], ["O", 0.7948, 0.7084, 0.5225], ["O", 0.7365, 0.4258, 0.5122], ["O", 0.1779, 0.2245, 0.7435], ["Al", 0.1176, 0.982, 0.8731], ["Al", 0.8016, 0.7868, 0.5702], ["O", 0.9379, 0.2854, 0.9411], ["O", 0.8576, 0.7012, 0.7089], ["O", 0.0564, 0.0122, 0.5355], ["O", 0.5713, 0.1037, 0.6833], ["Al", 0.7098, 0.5765, 0.5227], ["O", 0.6268, 0.6305, 0.4824], ["O", 0.4491, 0.9285, 0.7306], ["O", 0.4453, 0.7871, 0.5504], ["Al", 0.2947, 0.4886, 0.8065], ["O", 0.4286, 0.564, 0.8118], ["O", 0.0851, 0.7833, 0.5719], ["O", 0.9488, 0.5158, 0.9548], ["Al", 0.1592, 0.0679, 0.7666], ["O", 0.4409, 0.8872, 0.8944], ["O", 0.8708, 0.7411, 0.8902], ["Al", 0.662, 0.3809, 0.6646], ["O", 0.8102, 0.1116, 0.6935], ["O", 0.3078, 0.7798, 0.7548], ["Mg", 0.9489, 0.1827, 0.8939], ["O", 0.5127, 0.6559, 0.6265], ["O", 0.7707, 0.2088, 0.8861], ["Al", 0.4729, 0.2199, 0.8947], ["O", 0.9915, 0.4389, 0.7898], ["O", 0.3255, 0.257, 0.9089], ["Al", 0.9117, 0.0908, 0.7314], ["Al", 0.8424, 0.5567, 0.693], ["Al", 0.5138, 0.9981, 0.8706], ["O", 0.8954, 0.3542, 0.4639], ["O", 0.129, 0.1451, 0.4793], ["O", 0.2346, 0.5541, 0.5396], ["Al", 0.473, 0.6143, 0.864], ["Al", 0.7017, 0.1347, 0.6593], ["O", 0.1245, 0.6471, 0.9876], ["O", 0.0858, 0.6259, 0.8984], ["O", 0.3475, 0.6846, 0.883], ["Al", 0.5445, 0.9032, 0.5407], ["O", 0.5433, 0.7548, 0.7875], ["Al", 0.6955, 0.2388, 0.835], ["O", 0.7296, 0.441, 0.9409], ["O", 0.5171, 0.6454, 0.7156], ["O", 0.6932, 0.5558, 0.5765], ["Al", 0.3302, 0.8729, 0.532], ["Al", 0.8884, 0.8752, 0.9138], ["O", 0.3816, 0.9023, 0.8196], ["Al", 0.5693, 0.5306, 0.6044], ["Al", 0.7071, 0.1161, 0.9208], ["Al", 0.7257, 0.9888, 0.7896], ["O", 0.0009, 0.5504, 0.7246], ["O", 0.3352, 0.0171, 0.6581], ["O", 0.5607, 0.2898, 0.8581], ["Al", 0.3204, 0.2426, 0.758], ["O", 0.0967, 0.7265, 0.6648], ["O", 0.6093, 0.2614, 0.7831], ["Mg", 0.9149, 0.8088, 0.83], ["O", 0.7439, 0.272, 0.6449], ["O", 0.062, 0.7356, 0.7592], ["O", 0.592, 0.6976, 0.8633], ["Al", 0.9683, 0.2965, 0.587], ["O", 0.6095, 0.4921, 0.7773], ["O", 0.806, 0.1061, 0.5446], ["Al", 0.0321, 0.583, 0.7782], ["O", 0.0889, 0.3534, 0.614], ["O", 0.994, 0.2674, 0.5356], ["O", 0.6904, 0.1363, 0.9747], ["O", 0.6739, 0.1946, 0.4839], ["Al", 0.8274, 0.5376, 0.6081], ["O", 0.6099, 0.9508, 0.8346], ["O", 0.5787, 0.5765, 0.9718], ["Al", 0.9524, 0.391, 0.7392], ["Al", 0.4775, 0.2975, 0.5962], ["Al", 0.0697, 0.4582, 0.6545], ["Al", 0.5779, 0.4566, 0.9341], ["Al", 0.2265, 0.1596, 0.9298], ["Al", 0.0114, 0.7176, 0.7082], ["Al", 0.0721, 0.9726, 0.6803], ["Al", 0.6204, 0.3203, 0.5142], ["O", 0.6327, 0.3225, 0.7131], ["Al", 0.0982, 0.1575, 0.5322], ["O", 0.2559, 0.3811, 0.4983], ["O", 0.4202, 0.9526, 0.5033], ["O", 0.6298, 0.9628, 0.5017], ["O", 0.8592, 0.6863, 0.6046], ["Al", 0.9102, 0.3909, 0.8312], ["O", 0.1911, 0.1754, 0.5728], ["Al", 0.3677, 0.03, 0.6052]]}, "structure_after_r2scan": {"lattice_angstrom": [[11.81, 0.0, 0.0], [0.0, 11.81, 0.0], [0.0, 0.0, 32.696]], "sites_fractional": [["In", 0.0007, 0.9964, 0.4673], ["In", 0.2259, 0.2513, 0.4508], ["In", 0.975, 0.4942, 0.4411], ["In", 0.2233, 0.7224, 0.4483], ["In", 0.5013, 0.0008, 0.4538], ["In", 0.7632, 0.2553, 0.4356], ["In", 0.5153, 0.5073, 0.4516], ["In", 0.7396, 0.7783, 0.466], ["P", 0.1164, 0.3718, 0.4007], ["P", 0.3746, 0.1329, 0.4117], ["P", 0.1174, 0.8787, 0.4125], ["P", 0.3779, 0.6223, 0.4081], ["P", 0.6227, 0.3815, 0.4016], ["P", 0.8876, 0.108, 0.4052], ["P", 0.6206, 0.8733, 0.4079], ["P", 0.8568, 0.6457, 0.4099], ["In", 0.9946, 0.2419, 0.3596], ["In", 0.2489, 0.0005, 0.3647], ["In", 0.9972, 0.7515, 0.3635], ["In", 0.25, 0.4986, 0.3618], ["In", 0.4972, 0.249, 0.361], ["In", 0.7492, 0.9966, 0.3623], ["In", 0.4996, 0.7487, 0.3618], ["In", 0.7539, 0.5089, 0.361], ["P", 0.125, 0.125, 0.316], ["P", 0.375, 0.375, 0.316], ["P", 0.125, 0.625, 0.316], ["P", 0.375, 0.875, 0.316], ["P", 0.625, 0.125, 0.316], ["P", 0.875, 0.375, 0.316], ["P", 0.625, 0.625, 0.316], ["P", 0.875, 0.875, 0.316], ["In", 0.0, 0.0, 0.2709], ["In", 0.25, 0.25, 0.2709], ["In", 0.0, 0.5, 0.2709], ["In", 0.25, 0.75, 0.2709], ["In", 0.5, 0.0, 0.2709], ["In", 0.75, 0.25, 0.2709], ["In", 0.5, 0.5, 0.2709], ["In", 0.75, 0.75, 0.2709], ["P", 0.125, 0.375, 0.2257], ["P", 0.375, 0.125, 0.2257], ["P", 0.125, 0.875, 0.2257], ["P", 0.375, 0.625, 0.2257], ["P", 0.625, 0.375, 0.2257], ["P", 0.875, 0.125, 0.2257], ["P", 0.625, 0.875, 0.2257], ["P", 0.875, 0.625, 0.2257], ["In", 0.0, 0.25, 0.1806], ["In", 0.25, 0.0, 0.1806], ["In", 0.0, 0.75, 0.1806], ["In", 0.25, 0.5, 0.1806], ["In", 0.5, 0.25, 0.1806], ["In", 0.75, 0.0, 0.1806], ["In", 0.5, 0.75, 0.1806], ["In", 0.75, 0.5, 0.1806], ["P", 0.125, 0.125, 0.1355], ["P", 0.375, 0.375, 0.1355], ["P", 0.125, 0.625, 0.1355], ["P", 0.375, 0.875, 0.1355], ["P", 0.625, 0.125, 0.1355], ["P", 0.875, 0.375, 0.1355], ["P", 0.625, 0.625, 0.1355], ["P", 0.875, 0.875, 0.1355], ["In", 0.0002, 0.0019, 0.0912], ["In", 0.2515, 0.2524, 0.0901], ["In", 0.9933, 0.5032, 0.0906], ["In", 0.2527, 0.7501, 0.0907], ["In", 0.5071, 0.9931, 0.0878], ["In", 0.7584, 0.2426, 0.0892], ["In", 0.5086, 0.489, 0.0909], ["In", 0.7431, 0.7549, 0.0897], ["P", 0.1145, 0.374, 0.0467], ["P", 0.3979, 0.1398, 0.0455], ["P", 0.1338, 0.8859, 0.0469], ["P", 0.3792, 0.6168, 0.0489], ["P", 0.6409, 0.3748, 0.0443], ["P", 0.8821, 0.1161, 0.0413], ["P", 0.6253, 0.8639, 0.036], ["P", 0.8665, 0.6309, 0.0449], ["In", 0.0062, 0.2469, 0.9966], ["In", 0.2478, 0.0331, 0.0088], ["In", 0.0013, 0.7612, 0.0071], ["In", 0.2313, 0.5189, 0.0089], ["In", 0.5511, 0.2277, 0.9973], ["In", 0.7747, 0.977, 0.9931], ["In", 0.49, 0.7229, 0.9951], ["In", 0.7339, 0.5246, 0.9968], ["O", 0.9088, 0.8582, 0.9667], ["Al", 0.3262, 0.8973, 0.9335], ["Al", 0.5159, 0.5993, 0.7666], ["O", 0.8709, 0.8904, 0.5874], ["O", 0.012, 0.3286, 0.6917], ["O", 0.7965, 0.4288, 0.7286], ["O", 0.2597, 0.9395, 0.5728], ["Al", 0.3527, 0.4323, 0.5362], ["O", 0.1624, 0.9993, 0.8245], ["Al", 0.1458, 0.4837, 0.5004], ["Al", 0.7341, 0.0455, 0.5018], ["O", 0.1721, 0.5556, 0.7828], ["O", 0.1573, 0.961, 0.7224], ["O", 0.3959, 0.0898, 0.8587], ["O", 0.5227, 0.8563, 0.6582], ["Al", 0.6188, 0.7865, 0.8289], ["Al", 0.1121, 0.2147, 0.6943], ["Al", 0.8132, 0.8397, 0.7173], ["O", 0.4794, 0.3931, 0.4995], ["O", 0.2103, 0.8808, 0.8963], ["O", 0.4064, 0.1628, 0.6194], ["O", 0.7132, 0.5013, 0.6547], ["O", 0.5577, 0.2571, 0.5586], ["O", 0.3221, 0.7343, 0.6726], ["O", 0.7689, 0.1039, 0.8128], ["O", 0.2981, 0.0905, 0.7775], ["O", 0.335, 0.3448, 0.7886], ["O", 0.185, 0.5079, 0.6576], ["Al", 0.6825, 0.366, 0.7598], ["O", 0.8893, 0.23, 0.7517], ["O", 0.9493, 0.862, 0.6933], ["O", 0.6753, 0.8501, 0.7082], ["Al", 0.2154, 0.6509, 0.6512], ["Al", 0.362, 0.1431, 0.6713], ["O", 0.9199, 0.5013, 0.6494], ["Al", 0.1791, 0.6819, 0.5544], ["O", 0.3293, 0.3437, 0.5812], ["Al", 0.5972, 0.912, 0.6171], ["Al", 0.8329, 0.0361, 0.5901], ["O", 0.4489, 0.5287, 0.5646], ["O", 0.9545, 0.2435, 0.841], ["O", 0.2326, 0.4757, 0.8571], ["O", 0.8307, 0.9524, 0.7539], ["O", 0.2269, 0.2244, 0.6599], ["Al", 0.5602, 0.1715, 0.7348], ["O", 0.7592, 0.3433, 0.812], ["O", 0.9648, 0.9159, 0.8726], ["Al", 0.5653, 0.9444, 0.7088], ["O", 0.9157, 0.1547, 0.6106], ["Al", 0.9295, 0.608, 0.8745], ["O", 0.155, 0.169, 0.9791], ["O", 0.8871, 0.4604, 0.8763], ["Al", 0.9053, 0.1618, 0.8007], ["O", 0.7505, 0.8268, 0.8085], ["Mg", 0.9753, 0.7822, 0.6214], ["Al", 0.1942, 0.6165, 0.8677], ["O", 0.6079, 0.0338, 0.7546], ["O", 0.6463, 0.827, 0.5753], ["Al", 0.8894, 0.3764, 0.5178], ["Al", 0.3098, 0.0263, 0.8234], ["Al", 0.4714, 0.7164, 0.674], ["Mg", 0.886, 0.212, 0.6653], ["O", 0.1881, 0.7348, 0.8335], ["O", 0.4882, 0.9709, 0.5848], ["O", 0.2653, 0.6761, 0.5988], ["O", 0.7735, 0.9758, 0.9243], ["O", 0.406, 0.2017, 0.7192], ["O", 0.3014, 0.0366, 0.9475], ["Al", 0.1827, 0.7087, 0.7802], ["O", 0.9984, 0.0665, 0.7763], ["O", 0.358, 0.8219, 0.9767], ["Al", 0.3066, 0.809, 0.8614], ["O", 0.7037, 0.0175, 0.6214], ["Mg", 0.306, 0.4108, 0.9068], ["O", 0.9515, 0.6345, 0.8224], ["O", 0.4637, 0.4844, 0.8971], ["O", 0.0116, 0.1021, 0.691], ["O", 0.8296, 0.9463, 0.4757], ["Mg", 0.4973, 0.3668, 0.8094], ["Al", 0.0726, 0.5481, 0.9466], ["O", 0.137, 0.5758, 0.4581], ["Mg", 0.2953, 0.8796, 0.7009], ["Al", 0.8592, 0.4037, 0.9268], ["O", 0.9995, 0.4786, 0.5083], ["Al", 0.1045, 0.9221, 0.5763], ["O", 0.5505, 0.0851, 0.9081], ["O", 0.2262, 0.7671, 0.5112], ["O", 0.8694, 0.405, 0.5754], ["O", 0.5314, 0.3854, 0.6299], ["O", 0.5105, 0.307, 0.9425], ["Al", 0.4076, 0.6622, 0.5845], ["Al", 0.4143, 0.8267, 0.7724], ["O", 0.0957, 0.0998, 0.9003], ["Al", 0.2109, 0.2722, 0.6058], ["O", 0.1995, 0.4663, 0.9482], ["O", 0.0751, 0.9364, 0.6285], ["O", 0.7832, 0.6978, 0.5226], ["O", 0.7243, 0.4137, 0.5112], ["O", 0.163, 0.2086, 0.7435], ["Al", 0.1031, 0.9702, 0.8732], ["Al", 0.7885, 0.7728, 0.5709], ["O", 0.928, 0.2762, 0.9403], ["O", 0.843, 0.6876, 0.7081], ["O", 0.0469, 0.0006, 0.5344], ["O", 0.5575, 0.0879, 0.6834], ["Al", 0.6983, 0.565, 0.5226], ["O", 0.6184, 0.6205, 0.4816], ["O", 0.4352, 0.9109, 0.7307], ["O", 0.4327, 0.7732, 0.5501], ["Al", 0.2796, 0.474, 0.8061], ["O", 0.4131, 0.551, 0.8116], ["O", 0.0743, 0.773, 0.5709], ["O", 0.9335, 0.5049, 0.9556], ["Al", 0.1453, 0.0529, 0.767], ["O", 0.4243, 0.874, 0.8945], ["O", 0.8576, 0.7305, 0.8898], ["Al", 0.6492, 0.3656, 0.6645], ["O", 0.7973, 0.0966, 0.6932], ["O", 0.293, 0.7625, 0.755], ["Mg", 0.9359, 0.1713, 0.8939], ["O", 0.4992, 0.6417, 0.627], ["O", 0.7565, 0.1963, 0.8856], ["Al", 0.4598, 0.2082, 0.895], ["O", 0.974, 0.425, 0.7895], ["O", 0.3133, 0.2459, 0.9083], ["Al", 0.8973, 0.075, 0.7314], ["Al", 0.8309, 0.5414, 0.6932], ["Al", 0.4992, 0.9852, 0.8718], ["O", 0.8868, 0.348, 0.4631], ["O", 0.1192, 0.1368, 0.4787], ["O", 0.2279, 0.5464, 0.5381], ["Al", 0.458, 0.6018, 0.864], ["Al", 0.6876, 0.1195, 0.6597], ["O", 0.113, 0.6413, 0.9856], ["O", 0.0693, 0.6106, 0.8972], ["O", 0.3316, 0.6707, 0.8824], ["Al", 0.5345, 0.8879, 0.5413], ["O", 0.5291, 0.7408, 0.7875], ["Al", 0.6807, 0.2245, 0.8348], ["O", 0.717, 0.4312, 0.94], ["O", 0.5004, 0.6321, 0.716], ["O", 0.6815, 0.5435, 0.5761], ["Al", 0.3204, 0.8632, 0.5319], ["Al", 0.8748, 0.8649, 0.9134], ["O", 0.3649, 0.8871, 0.8195], ["Al", 0.5594, 0.518, 0.6054], ["Al", 0.6937, 0.1046, 0.9207], ["Al", 0.7107, 0.975, 0.79], ["O", 0.9824, 0.5346, 0.7241], ["O", 0.3204, 0.0039, 0.6583], ["O", 0.5464, 0.2754, 0.8577], ["Al", 0.3056, 0.2276, 0.7579], ["O", 0.0808, 0.7088, 0.6635], ["O", 0.5938, 0.2456, 0.7827], ["Mg", 0.8989, 0.7978, 0.8296], ["O", 0.7298, 0.2564, 0.6444], ["O", 0.048, 0.7196, 0.758], ["O", 0.5777, 0.6837, 0.8633], ["Al", 0.9542, 0.283, 0.5867], ["O", 0.5927, 0.4765, 0.7763], ["O", 0.7942, 0.0928, 0.5445], ["Al", 0.015, 0.5689, 0.7775], ["O", 0.0745, 0.3412, 0.6135], ["O", 0.9802, 0.255, 0.5349], ["O", 0.6823, 0.1287, 0.9743], ["O", 0.6615, 0.1806, 0.483], ["Al", 0.8153, 0.5238, 0.608], ["O", 0.5945, 0.9374, 0.8356], ["O", 0.5711, 0.5708, 0.9708], ["Al", 0.936, 0.3752, 0.7393], ["Al", 0.4641, 0.2839, 0.5962], ["Al", 0.0559, 0.4432, 0.655], ["Al", 0.5656, 0.4486, 0.9343], ["Al", 0.2137, 0.1494, 0.9292], ["Al", 0.9964, 0.7053, 0.7073], ["Al", 0.0595, 0.9593, 0.6802], ["Al", 0.6081, 0.3083, 0.5139], ["O", 0.6179, 0.3053, 0.7126], ["Al", 0.0865, 0.1467, 0.5316], ["O", 0.2467, 0.3712, 0.4981], ["O", 0.4121, 0.9408, 0.503], ["O", 0.6229, 0.9444, 0.5022], ["O", 0.8491, 0.6718, 0.604], ["Al", 0.8936, 0.3772, 0.8311], ["O", 0.1779, 0.1654, 0.5722], ["Al", 0.3574, 0.0158, 0.6059]]}, "definitions": "The barrier for holes is the channel's valence edge less the insulator's, and that for electrons is the insulator's conduction edge less the channel's. By our own rule, the glass's valence edge passes over one filled level for every 20 anions, which in oxides usually puts it 0.2 to 0.7 eV under the highest, and with nitrogen can put it further. Its conduction edge passes over up to as many empty levels that are spread over fewer than ten atoms.", "run_times": ["r²SCAN and HSE06 on the channel's crystal in our DFT code (8 atoms): 28 s on 16 vCPUs (AMD EPYC).", "melt, quench and vibrations of the glass with PET-MAD, 6 runs (125 atoms): 3,907 to 4,171 s each on 4 vCPUs (AMD EPYC).", "r²SCAN relaxation of the glass in our DFT code, 6 runs (125 atoms): 93 to 195 s each on 16 vCPUs (AMD EPYC).", "levels of the glass in our DFT code, once with HSE06 and twice with dielectric-dependent PBE0, 6 runs (125 atoms): 194 to 330 s each on 16 vCPUs (AMD EPYC).", "melt and quench of the insulator on the channel with PET-MAD, 10 runs (274 atoms): 1,284 to 1,619 s each on 16 vCPUs (AMD EPYC).", "r²SCAN relaxation of the stack in our DFT code, 10 runs (274 atoms): 150 to 341 s each on 16 vCPUs (AMD EPYC, Intel Xeon)."]}